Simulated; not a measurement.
{"film": "amorphous Si₄O₅N₂", "guest": "Au", "charge": "0", "method": "Plane-wave PAW DFT in our DFT code, at Γ, in fixed periodic cells with one added atom of the guest. Many starts were proposed by a learned potential, and r²SCAN found every structure here, with a cutoff of 330 eV, coarse grids and a held total spin. Energies are single points at those structures, with a free spin and the program's search for lower electronic states, in r²SCAN, r²SCAN+rVV10 and PBEsol at 570 eV, and in HSE06 and DD-PBE0 at 510 eV. (The cutoffs are smooth, and the program's warnings quote their upper ends, 10% higher.) Another method may prefer another site, spin or path than r²SCAN's. DD-PBE0 is PBE0 with 1/ε∞ of exact exchange, here 0.39. A full shell with a wide gap was tested for a magnetic state only in r²SCAN. There is no spin–orbit coupling, and no thermal or zero-point term. A cell's highest filled and lowest empty Kohn–Sham levels are given where they lie at the guest, shifted for its images, which can put them outside the gap.", "cells": "The film is modelled by 6 periodic cells, with no surface, which were chosen from 32 for a low energy, a wide gap and few dangling bonds. First learned NEP potentials quenched them from the melt at a median rate of about 4 K/ps and a chosen density, with springs against gas molecules, and the learned PET-MAD-S 1.6 annealed those. r²SCAN, in an earlier build of our DFT code, then aged each by keeping whichever of over 100 local disturbances lowered it, and r²SCAN+rVV10 relaxed it to zero stress. This record uses 2 of them.", "check_against_measurements": "This film and charge haven't been checked. In the method's main check, which it missed, singly charged ions' barriers in SiO₂ and As₂Se₃ were about a quarter too low. Six looser comparisons were from 56% too low to 31% too high, and four disputed or doubtful measurements were missed by factors of 2 to 9.", "known_errors": "Cells' barriers scatter by a median 21% of their mean. A missed chain leaves a barrier too high, and a missed site too low. Searched twice as hard from another seed, 11 barriers under 2.8 eV moved by a mean of 7% (37% at worst). Higher ones are usually too high: 11 moved by a mean of 12% (39% at worst), mostly downwards. The RPA, at r²SCAN's structures, differed from 113 full shells' barriers by a mean of 4%, and VASP's r²SCAN from 14 barriers by 1%. In cells four times as large, 9 barriers at charge +1 moved by a mean of 1.4%, and 3 other saddles weren't found again. Real films have rarer and deeper traps, and other defects, than a few small cells do.", "film_alone": {"atoms_in_a_cell": {"N": 20, "O": 50, "Si": 40}, "density_g_per_cm3": 2.5, "r²SCAN_permittivity_at_Γ_as_a_median_of_three_cells": {"static": 4.71, "optical": 2.55}, "gap_at_Γ_eV": {"r²SCAN": 4.7, "r²SCAN+rVV10": 4.6, "PBEsol": 4.09, "HSE06": 5.65, "DD-PBE0": 7.7}}, "definitions": "A cell's barrier is the highest top on the lowest chain of hops found that takes the guest from its lowest site to a site at least 10 Å away, and counts from the lowest site. The search, in r²SCAN, pulled the guest from the low sites in many directions, ran elastic bands between some of them, converged the saddles that mattered, and relaxed to both sides of each. The other methods were run only at the first site and r²SCAN's one or two highest tops, so they can miss their own highest. It's that atom's own barrier, with no field and no other defect. The charge is the whole cell's, and the barrier has no correction for its images. The film's strain energy is that of its atoms as they stand, with the guest taken away, over the untouched film. Its lasting change compares the last site with the first, each emptied and relaxed. Two of the film's atoms count as bonded up to 0.33 Å over their covalent radii's sum, unless both are Si, Ge, B or P and they share two or more N, O or C neighbours. A bond is listed as broken or made only if their distance also changes by over 0.5 Å, and a metal's contacts with metals, Si or Ge aren't listed.", "this_charge's_mean_energy_over_the_stablest_at_mid-gap_eV": {"r²SCAN": 0.51, "HSE06": 0.34}, "mean_barrier_eV": {"r²SCAN": 2.35, "r²SCAN+rVV10": 2.31, "PBEsol": 1.9, "HSE06": 2.3, "DD-PBE0": 2.35}, "methods_spread_percent_of_r²SCAN's": 19, "methods_agree_on_the_cells'_order": true, "rates": {"about": "log₁₀ of the rate a second of such a move, from each method's mean barrier, with an assumed prefactor of 10¹³ a second, no field, and the film and the charge unchanged. An error of 0.2 eV is 1.5 powers of ten at 400 °C.", "100 °C": {"r²SCAN": -18.7, "r²SCAN+rVV10": -18.2, "PBEsol": -12.7, "HSE06": -18.1, "DD-PBE0": -18.7, "r²SCAN's_slowest_and_fastest_cells": [-23.1, -14.4]}, "400 °C": {"r²SCAN": -4.6, "r²SCAN+rVV10": -4.3, "PBEsol": -1.2, "HSE06": -4.2, "DD-PBE0": -4.6, "r²SCAN's_slowest_and_fastest_cells": [-7.0, -2.2]}}, "by_cell": {"cell 1": {"search": "173 pulls and 10 bands met 33 sites and 6 converged saddles, in 5,118 force calls, of which the last 3,787 gained little or nothing.", "barrier_eV": {"r²SCAN": 2.03, "r²SCAN+rVV10": 2.0, "PBEsol": 1.51, "HSE06": 1.93, "DD-PBE0": 1.94}, "r²SCAN": {"lowest_site": {"film's_bonds_changed": {"broken": {"Si–N": 1}}, "neighbours_Å": "Si 2.22, N 2.38", "guest's_Bader_charge_e": -0.61, "cell's_moment_μB": 1.0, "highest_filled_level": {"over_the_film's_valence_edge_eV": 0.77, "share_on_the_guest": 0.57}, "film's_strain_energy_eV": 3.44, "atoms_within_3.6_Å_of_the_guest_xyz": "Si -1.94 -0.26 1.05; N 1.63 1.26 -1.19; O 0.50 -0.84 -2.70; O 0.05 3.08 0.11; O -2.30 1.22 1.70; Si 1.57 0.41 -2.75; O 3.17 -0.60 0.32; O 2.16 0.42 2.44; Si 1.36 2.94 -0.82; N -3.33 -0.37 0.06; Si 3.21 0.52 -0.83; O 0.02 1.69 2.94; O -2.21 -1.25 2.33"}, "highest_top": {"distance_from_the_lowest_site_Å": 10.2, "film's_bonds_changed_since_then": {"made": {"Si–N": 1}}, "neighbours_Å": "O 2.45, O 2.47, Si 2.60", "guest's_Bader_charge_e": -0.04, "cell's_moment_μB": 1.0, "guest's_Hirshfeld_moment_μB": 0.51, "highest_filled_level": {"over_the_film's_valence_edge_eV": 2.3, "share_on_the_guest": 0.5}, "lowest_empty_level": {"over_the_film's_valence_edge_eV": 3.08, "share_on_the_guest": 0.5}, "film's_strain_energy_eV": 0.82, "atoms_within_3.6_Å_of_the_guest_xyz": "O 1.06 0.73 -2.08; O 1.73 -0.59 1.67; Si -0.51 1.12 -2.29; O -0.97 -0.73 2.36; O -2.70 -0.55 0.10; O -1.25 2.14 -1.23; Si 0.53 -1.40 2.41; Si -2.32 -1.22 1.54; N -1.64 -0.19 -2.56; O 3.00 -0.59 -0.59; Si 2.63 0.64 -1.62; Si -2.99 -0.29 -1.50; O 0.50 -2.86 1.73; Si 3.22 -0.58 1.02"}, "hops": [{"top_eV": 1.09, "neighbours_at_the_top_Å": "Si 2.47, N 2.62", "next_site_eV": 0.14, "neighbours_there_Å": "N 2.37, Si 2.60", "guest_moves_Å": 6.6, "film's_largest_move_Å": 1.3, "lesser_sites_passed": 2}, {"top_eV": 2.03, "neighbours_at_the_top_Å": "O 2.45, O 2.47, Si 2.60", "next_site_eV": 0.54, "neighbours_there_Å": "O 2.60, N 2.64", "guest_moves_Å": 6.0, "film's_largest_move_Å": 0.1}], "film's_bonds_changed_at_the_end": {"made": {"Si–N": 1}}, "lasting_change_in_the_film_eV": 0.0}}, "cell 2": {"search": "3 paths that a learned potential proposed, 244 pulls (20 of them drawing together atoms of the film that had lost a bond) and 13 bands met 48 sites and 13 converged saddles, in 6,821 force calls, of which the last 3,589 gained little or nothing.", "barrier_eV": {"r²SCAN": 2.67, "r²SCAN+rVV10": 2.61, "PBEsol": 2.29, "HSE06": 2.67, "DD-PBE0": 2.75}, "r²SCAN": {"lowest_site": {"film's_bonds_changed": {"broken": {"Si–N": 1}}, "neighbours_Å": "N 2.09, Si 2.29", "guest's_Bader_charge_e": -0.2, "cell's_moment_μB": 1.0, "guest's_Hirshfeld_moment_μB": 0.44, "highest_filled_level": {"over_the_film's_valence_edge_eV": 1.1, "share_on_the_guest": 0.41}, "lowest_empty_level": {"over_the_film's_valence_edge_eV": 2.22, "share_on_the_guest": 0.42}, "film's_strain_energy_eV": 2.6, "atoms_within_3.6_Å_of_the_guest_xyz": "N -1.93 0.48 -0.66; Si 0.92 1.88 0.94; O 2.22 -0.98 1.39; O 1.89 -2.28 -0.74; O 1.42 1.35 2.38; Si -2.96 -0.85 -0.52; O -1.02 -2.85 0.82; Si -1.92 1.72 -1.79; O 2.04 2.48 -0.03; O -0.46 1.95 -2.52; O -0.07 3.11 1.28; O -3.07 -1.32 1.04; N 0.15 -2.04 -2.89; Si 2.40 0.10 2.60"}, "highest_top": {"distance_from_the_lowest_site_Å": 5.1, "film's_bonds_changed_since_then": {"made": {"Si–N": 1}}, "neighbours_Å": "N 2.46, O 2.52", "guest's_Bader_charge_e": -0.06, "cell's_moment_μB": 1.0, "guest's_Hirshfeld_moment_μB": 0.5, "highest_filled_level": {"over_the_film's_valence_edge_eV": 2.29, "share_on_the_guest": 0.49}, "lowest_empty_level": {"over_the_film's_valence_edge_eV": 3.08, "share_on_the_guest": 0.47}, "film's_strain_energy_eV": 0.64, "atoms_within_3.6_Å_of_the_guest_xyz": "N -0.97 -2.19 0.56; O 2.15 1.30 0.21; O 0.12 2.59 -0.59; O -2.07 -1.06 -1.56; O 0.88 -1.53 2.31; Si -1.24 -2.38 -1.15; Si 1.65 2.23 -1.01; Si -1.98 -1.37 1.77; Si 0.53 -2.71 1.25; O -1.51 -0.10 2.69; N 0.26 -2.56 -1.98; O -0.70 0.82 -3.06; O -1.38 2.30 1.83; Si -0.46 3.16 0.83; N 1.98 1.34 -2.43; O 1.72 -2.95 0.18; Si -2.06 0.00 -2.77; Si 1.98 -2.58 -1.40"}, "hops": [{"top_eV": 1.84, "neighbours_at_the_top_Å": "N 2.39, Si 2.48, O 2.60, Si 3.06", "next_site_eV": 0.33, "neighbours_there_Å": "N 2.06, Si 2.27", "guest_moves_Å": 1.1, "film's_largest_move_Å": 1.8}, {"top_eV": 2.67, "neighbours_at_the_top_Å": "N 2.46, O 2.52", "next_site_eV": 1.57, "neighbours_there_Å": "N 2.34, Si 2.86", "guest_moves_Å": 9.1, "film's_largest_move_Å": 1.2, "lesser_sites_passed": 2}, {"top_eV": 2.21, "neighbours_at_the_top_Å": "O 2.44, Si 2.49, O 2.55", "next_site_eV": 1.94, "neighbours_there_Å": "N 2.33, Si 2.44, O 2.53", "guest_moves_Å": 4.1, "film's_largest_move_Å": 0.4}], "film's_bonds_changed_at_the_end": {"made": {"Si–N": 1}}, "lasting_change_in_the_film_eV": 0.0}}}, "doubts": ["Some of these results are doubtful; see the notes after them."], "notes_on_the_results": {"doubts": ["At the lowest site in cell 1, in r²SCAN, r²SCAN+rVV10 and PBEsol, a hole lies in the film, or in a new bond between its anions.", "At the lowest site in cell 1, in HSE06 and DD-PBE0, much of the spin lies in the film, away from the guest.", "In cell 1 a clearly lower chain also goes 10 Å, but was followed only as far as a shallow site, so the barrier may be too high."]}, "run_times": ["further relaxations at one charge, in r²SCAN at the searches' cutoff, in our DFT code, 2 runs (111 atoms): 77 to 84 s each on one H100.", "a stretch of the search for hops, in r²SCAN at the searches' cutoff, in our DFT code, 3 runs (111 atoms): 551 to 916 s each on one H100.", "bands that could complete a lower chain, in r²SCAN at the searches' cutoff, in our DFT code (111 atoms): 90 s on one H100.", "single points in r²SCAN, with the search for lower states, in our DFT code, 4 runs (110 to 111 atoms): 130 to 522 s each on 8 vCPUs (AMD EPYC 9755).", "single points in r²SCAN, then r²SCAN+rVV10, then PBEsol, with the search for lower states, in our DFT code, 4 runs (111 atoms): 161 to 237 s each on 8 vCPUs (AMD EPYC 9755).", "single points in HSE06, then DD-PBE0, with the search for lower states, in our DFT code, 2 runs (111 atoms): 680 to 693 s each on 16 vCPUs (Intel Xeon 6975P-C, Intel Xeon Platinum 8375C).", "relaxations of the film with the guest taken out, in r²SCAN at the searches' cutoff, in our DFT code, 2 runs (110 atoms): 109 to 222 s each on 4 vCPUs (AMD EPYC 9755).", "searches for saddles and their ends with a learned potential, and not DFT, 2 runs (111 atoms): 274 to 292 s each on one shared H100.", "saddles from proposed paths, in r²SCAN at the searches' cutoff, in our DFT code (111 atoms): 68 s on one H100.", "single points in HSE06, then DD-PBE0, with the search for lower states, in our DFT code, 2 runs (111 atoms): 23 to 30 s each on one H100."]}